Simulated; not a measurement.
{"formula": "CdCr2Se4", "space_group": "Fd-3m", "property": "sound speeds, the Debye temperature, and rough estimates of the thermal conductivity", "method": {"name": "Christoffel's equation for sound, starting from the crystal as relaxed in LDA", "program": "dft", "run_in": "LDA", "by_quantity": ["Debye temperature, longitudinal speed of sound, transverse speed of sound: LDA, from the elastic constants"], "in_general": "The elastic constants, from strained cells in the ground state's own method, give the speeds and the Debye temperature. Cahill's model gives the conductivity of a glass, and Slack's formula a rough one for the crystal, with no scattering calculated and the anharmonicity guessed from Poisson's ratio. In our test on 51 measured crystals, with r²SCAN's elastic constants, Slack's was typically off by a factor of 2.6, either way. The ground state's own program gives the stresses. Our own scripts fit the elastic constants to them, and apply the published formulas.", "caveats": ["The ground state's runs didn't search the filling of the open d or f shell, so a state of lower energy, perhaps with a gap, may have been missed."]}, "structure": {"origin_choice": 2, "cell": {"a": 10.553}, "sites": [["Cd", "8a", 0.125, 0.125, 0.125], ["Cr", "16d", 0.5, 0.5, 0.5], ["Se", "32e", 0.2653, 0.2653, 0.2653]], "relaxed_in": "LDA", "starting_structure": "a measured one from the Crystallography Open Database"}, "values": {"longitudinal_sound_speed_of_a_polycrystal_in_km/s": 4.44, "shear_sound_speed_of_a_polycrystal_in_km/s": 2.11, "Debye_mean_of_the_sound_speeds_in_km/s": 2.36, "highest_sound_speed_in_any_direction_in_km/s": 4.63, "lowest_sound_speed_in_any_direction_in_km/s": 1.75, "acoustic_impedance_of_a_polycrystal_in_MRayl": 26.7, "Debye_temperature_from_the_elastic_constants_in_K": 255, "least_lattice_thermal_conductivity_at_300_K_by_Cahill's_model_in_W/(m_K)": 0.59, "lattice_thermal_conductivity_at_300_K_by_Slack's_formula_in_W/(m_K)": null}, "notes_on_the_results": {"notes": ["Sound, from the elastic constants by the DFT code's LDA: in a polycrystal 4.44 km/s lengthwise and 2.11 in shear, from a bulk modulus of 83.0 GPa, a shear modulus of 26.9 GPa and a density of 6.02 g/cm³. Its acoustic impedance is 26.7 MRayl.", "The three waves' speeds in km/s are 4.23, 2.40 and 2.40 along a. Over all directions they range from 1.75 to 4.63.", "Debye temperature: 255 K, from a mean speed of 2.36 km/s, which is over the single crystal's directions and weights the slowest waves most.", "Cahill's model gives 0.59 W/(m K) at 300 K for the conductivity that its lattice would have as a glass, which is roughly the least that it could have.", "In LDA it is a metal, whose electrons carry and scatter heat, so Slack's estimate is left out."]}, "run_times": {"this_calculation": ["LDA relaxation in a fixed cell for the elastic constants, 3 runs (14 atoms, 9×9×9 k-mesh, spin-polarised): from 10 s (1 step) to 2.8 min (4 steps) on 16 vCPUs, summing to 4.5 min."]}}